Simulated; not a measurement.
{"formula": "K3PaSi2O8", "space_group": "P-3m1", "property": "effective masses", "method": {"name": "r²SCAN without spin–orbit coupling or phonons, as the bare bands' conductivity masses, averaged over each edge's carriers at 300 K", "program": "The DFT code and BoltzTraP2 26.3.1"}, "notes": ["A carrier's mass is the harmonic mean over directions.", "The distance to the next band is the least at one k-point, among the states within 0.1 eV of the edge.", "A density-of-states mass gives the effective density of states at 300 K, and can lie under the conductivity mass where a band isn't parabolic.", "Values are capped at 50 mₑ. A heavier mass is only rough, and the interpolation's noise can make it far too light.", "In reality an actinide's 5f bands are much changed by spin–orbit coupling and by correlation, which are left out, so the figures for any edge that is made of them are only a rough guide.", "The remaining notes are on the crystal's structure and ground state.", "Few compounds of Pa have been made, so a missing competing phase is likelier than usual.", "Where empty 5f levels set the gap, that in r²SCAN can be far narrower than a hybrid functional's, and we haven't tested it against measurement.", "With spin–orbit coupling a gap in r²SCAN is usually too narrow, so it needn't be nearer the real one than the gap without."], "caution": "Some of these results are doubtful; see the notes after them.", "structure": {"cell": {"a": 5.672, "c": 8.123}, "sites": [["K", "1a", 0, 0, 0], ["K", "2d", "1/3", "2/3", 0.2341], ["Pa", "1b", 0, 0, 0.5], ["Si", "2d", "1/3", "2/3", 0.7356], ["O", "2d", "1/3", "2/3", 0.9288], ["O", "6i", 0.1775, 0.8225, 0.6584]], "relaxed_in": "r²SCAN", "starting_structure": "a calculated one from the Alexandria database"}, "values": {"electron_mass_mₑ": "over 50", "electron_masses_by_direction_mₑ": {"in the ab plane": "over 50", "along c": "over 50"}, "electron_density_of_states_mass_mₑ": 23, "effective_density_of_conduction_states_at_300_K_per_cm3": 2.7e+21, "conduction_bottom_at": "A", "distance_to_the_next_conduction_band_eV": 0.47, "hole_mass_mₑ": 7.9, "hole_masses_by_direction_mₑ": {"in the ab plane": 6.5, "along c": 14}, "hole_density_of_states_mass_mₑ": 14, "effective_density_of_valence_states_at_300_K_per_cm3": 1.3e+21, "valence_top_at": "Γ", "distance_to_the_next_valence_band_eV": 0.0}, "ground_state": {"method": "r²SCAN", "program": "dft", "energy_above_hull_meV_per_atom": 39, "magnetic_order": "none"}, "notes_on_the_results": {"notes": ["The conduction band comes within 0.02 eV of its bottom at Γ too.", "Electrons, whose edge lies at A: 77 mₑ in the ab plane and 400 along c, with a harmonic mean of 100. Their band comes within 0.02 eV of that edge at Γ, where the gap counts as direct. Their density-of-states mass, with all bands and valleys, is 22.6 mₑ. At the edge's own wavevector, the next band lies 0.58 eV higher. Among the states within 0.1 eV of the edge, that vertical distance falls to about 0.47 eV.", "Two bands meet at the valence top, to within 5 meV."], "on_the_method": {"known_error": "We have no test on bands as narrow as its electrons' and holes', whose masses depend strongly on the functional, and whose real carriers often hop as small polarons."}}, "run_times": {"this_property": ["r²SCAN single point with band energies, 3 runs (14 atoms, 48 k-points): from 4 s (bands at 1 k-point) to 6 s (bands at 42 k-points) on 4 vCPUs (AMD EPYC), summing to 16 s.", "r²SCAN single point with band energies, 3 runs (14 atoms, 48 k-points): from 8 s (bands at 199 k-points) to 16 s (bands at 320 k-points) on 16 vCPUs (Intel Xeon), summing to 37 s.", "BoltzTraP2, band interpolation and Boltzmann transport (14 atoms, 5 bands, 247 irreducible k-points): 4 s on 4 vCPUs (AMD EPYC).", "Together these used 11 vCPU-minutes."]}}